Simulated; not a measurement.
{"formula": "Ge2Ta2O7", "space_group": "Cmc2_1", "property": "refractive index and optical absorption", "method": {"name": "r²SCAN by independent particles, moved to HSE06's gap, without excitons, local fields, phonons or spin–orbit coupling", "program": "dft", "known_error": "In our tests on 54 crystals with direct gaps over 1.2 eV, it missed the refractive index measured below the gap by 3% on average, while Abbe numbers were about a quarter too high, and absorption near the edge was often only half the measured."}, "notes": ["The onsets share the error of HSE06's gap. In our tests on 25 oxides of early transition metals to which it gave 2 to 4 eV, HSE06 missed the measured gap, mostly an edge of absorption, by 0.4 eV on average, and was usually too wide.", "Coordinates of k are in the reciprocal axes of the conventional cell.", "The remaining notes are on the crystal's structure and ground state.", "The gap in r²SCAN is typically 20 to 30% too narrow, by our tests."], "structure": {"cell": {"a": 3.907, "b": 26.117, "c": 5.691}, "sites": [["Ge", "4a", 0, 0.0672, 0], ["Ge", "4a", 0, 0.2116, 0.3516], ["Ta", "4a", 0, 0.3374, 0.4053], ["Ta", "4a", 0, 0.4449, 0.9353], ["O", "4a", 0, 0.0577, 0.3508], ["O", "4a", 0, 0.1495, 0.9347], ["O", "4a", 0, 0.2768, 0.2201], ["O", "4a", 0, 0.2981, 0.6849], ["O", "4a", 0, 0.3863, 0.1219], ["O", "4a", 0, 0.4059, 0.603], ["O", "4a", 0, 0.494, 0.1676]], "relaxed_in": "r²SCAN", "starting_structure": "a calculated one from the Alexandria database"}, "values": {"refractive_index_at_long_wavelengths": 2.25, "electronic_permittivity": 5.04, "refractive_index_at_589_nm": 2.33, "refractive_index_at_589_nm_by_polarisation": {"along a": 2.31, "along b": 2.35, "along c": 2.32}, "birefringence_at_long_wavelengths": 0.038, "birefringence_at_589_nm": 0.044, "abbe_number": 21, "onset_of_direct_absorption_at_1_per_μm_eV": 3.79, "onset_above_band_gap_eV": 0.83, "onset_of_direct_absorption_at_10_per_μm_eV": 4.34, "direct_absorption_at_589_nm_per_μm": 0, "efficiency_of_an_ideal_solar_cell_0.5_μm_thick_by_direct_absorption_percent": 0.5}, "ground_state": {"method": "r²SCAN", "program": "dft", "energy_above_hull_meV_per_atom": 160, "magnetic_order": "none"}, "notes_on_the_results": {"notes": ["Every transition is moved up by 0.79 eV, which makes the least direct gap 3.53 eV, as in HSE06. The band gap in HSE06 is 2.97 eV, and without phonons nothing is absorbed between the two.", "The transition across r²SCAN's least direct gap, at a point near k = (0, 1, 0.22), is weak: its Kane energy 2|p|²/m is 0.10 eV, as a mean over polarisations (0.29 along a, 0.00 along b and 0.00 along c). The first transition at that point whose mean Kane energy is 1 eV or more lies 1.85 eV higher.", "Some polarisation reaches 1 per μm at 3.55 eV, and at 3.98 eV all of them do, a spread of 0.43 eV. By axis, it is first reached at 3.55 eV along a, 3.98 eV along b and 3.90 eV along c. In between, the strongest absorption falls back to 1.8 per μm, at 3.71 eV.", "Up to 11 eV, the mean ε₂, smoothed, has a peak of 8.5 at 6.8 eV.", "Sunlight (AM1.5G) offers 2.1 mA/cm² above the band gap of 2.97 eV, of which a film 500 nm thick on a mirror, with no reflection at its front, absorbs 0.2 by direct transitions. With only the radiative loss of a perfect absorber with that gap, a film's efficiency would be 0.5%. With so indirect a gap a real film also absorbs with a phonon's help, as silicon does, and could be far more efficient."]}, "run_times": {"this_property": ["HSE06 single point with band energies (22 atoms, 48 k-points, bands at 3 k-points): 61 s on 16 vCPUs (AMD EPYC).", "r²SCAN single point with independent-particle optics, 2 runs (22 atoms, 80 k-points): 53 s (1 k-point for the optics, 55 empty bands) and 9.8 min (84 empty bands) on 4 vCPUs (AMD EPYC).", "Together these used 59 vCPU-minutes."]}}